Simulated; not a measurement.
{"formula": "C8H18Cl4Si2", "space_group": "P-1", "property": "electric field gradients and quadrupole couplings", "method": {"name": "r²SCAN+rVV10", "program": "dft", "known_error": "In our tests on 74 crystals, 83 quadrupole couplings of various elements lay typically 10% from the measured ones, and within 25% four times in five, though small ones can be far off."}, "notes": ["The gradients are for atoms at rest. Vzz is the tensor's principal value of largest size. A coupling is the size of eQVzz/h, for the isotope's tabulated quadrupole moment Q (Stone, IAEA, INDC(NDS)-0833, 2021). A site's number counts its element's sites in the structure's order.", "Our tests had no ²H. Where water or a CH₃, NH₃ or NH₄ group turns, a measured coupling is an average, and can be far smaller.", "The remaining notes are on the crystal's structure and ground state.", "In a crystal of molecules, the gap in r²SCAN+rVV10 was typically 35 to 45% narrower than by G₀W₀ in our tests."], "values": {"sites": {"Si": {"Vzz_1e21_V_per_m2": -7.62, "asymmetry": 0.5}, "C1": {"Vzz_1e21_V_per_m2": -0.33, "asymmetry": 0.15}, "C2": {"Vzz_1e21_V_per_m2": 0.88, "asymmetry": 0.19}, "C3": {"Vzz_1e21_V_per_m2": 0.87, "asymmetry": 0.16}, "C4": {"Vzz_1e21_V_per_m2": 0.86, "asymmetry": 0.09}, "H1": {"Vzz_1e21_V_per_m2": 2.78, "asymmetry": 0.03, "isotope": "2H", "quadrupole_coupling_size_MHz": 0.192, "highest_NQR_line_MHz": 0.145}, "H2": {"Vzz_1e21_V_per_m2": 2.76, "asymmetry": 0.03, "isotope": "2H", "quadrupole_coupling_size_MHz": 0.191, "highest_NQR_line_MHz": 0.145}, "H3": {"Vzz_1e21_V_per_m2": 2.74, "asymmetry": 0.03, "isotope": "2H", "quadrupole_coupling_size_MHz": 0.19, "highest_NQR_line_MHz": 0.144}, "H4": {"Vzz_1e21_V_per_m2": 2.78, "asymmetry": 0.04, "isotope": "2H", "quadrupole_coupling_size_MHz": 0.192, "highest_NQR_line_MHz": 0.146}, "H5": {"Vzz_1e21_V_per_m2": 2.79, "asymmetry": 0.03, "isotope": "2H", "quadrupole_coupling_size_MHz": 0.193, "highest_NQR_line_MHz": 0.146}, "H6": {"Vzz_1e21_V_per_m2": 2.77, "asymmetry": 0.03, "isotope": "2H", "quadrupole_coupling_size_MHz": 0.191, "highest_NQR_line_MHz": 0.145}, "H7": {"Vzz_1e21_V_per_m2": 2.78, "asymmetry": 0.04, "isotope": "2H", "quadrupole_coupling_size_MHz": 0.192, "highest_NQR_line_MHz": 0.146}, "H8": {"Vzz_1e21_V_per_m2": 2.75, "asymmetry": 0.03, "isotope": "2H", "quadrupole_coupling_size_MHz": 0.19, "highest_NQR_line_MHz": 0.144}, "H9": {"Vzz_1e21_V_per_m2": 2.79, "asymmetry": 0.03, "isotope": "2H", "quadrupole_coupling_size_MHz": 0.193, "highest_NQR_line_MHz": 0.146}, "Cl1": {"Vzz_1e21_V_per_m2": 18.6, "asymmetry": 0.05, "Vzz_axis": "towards a neighbouring Si", "isotope": "35Cl", "quadrupole_coupling_size_MHz": 36.7, "highest_NQR_line_MHz": 18.4}, "Cl2": {"Vzz_1e21_V_per_m2": 18.6, "asymmetry": 0.07, "Vzz_axis": "towards a neighbouring Si", "isotope": "35Cl", "quadrupole_coupling_size_MHz": 36.8, "highest_NQR_line_MHz": 18.4}}}, "structure": {"cell": {"a": 6.581, "b": 7.354, "c": 8.675, "alpha": 94.83, "beta": 108.12, "gamma": 112.17}, "sites": [["Si", "2i", 0.017, 0.0192, 0.1405], ["C", "2i", 0.0645, 0.27, 0.255], ["C", "2i", 0.0688, 0.2548, 0.431], ["C", "2i", 0.1366, 0.6755, 0.8376], ["C", "2i", 0.3014, 0.4318, 0.2652], ["H", "2i", 0.1007, 0.8526, 0.5704], ["H", "2i", 0.1071, 0.403, 0.5001], ["H", "2i", 0.1075, 0.5299, 0.7697], ["H", "2i", 0.1447, 0.6612, 0.9635], ["H", "2i", 0.2061, 0.2114, 0.5003], ["H", "2i", 0.3087, 0.7872, 0.847], ["H", "2i", 0.3023, 0.4513, 0.142], ["H", "2i", 0.3322, 0.5764, 0.336], ["H", "2i", 0.4496, 0.3972, 0.328], ["Cl", "2i", 0.2882, 0.2038, 0.857], ["Cl", "2i", 0.2965, 0.9561, 0.2693]], "relaxed_in": "r²SCAN+rVV10", "starting_structure": "a measured one from the Crystallography Open Database"}, "ground_state": {"method": "r²SCAN+rVV10", "program": "dft", "energy_above_hull_meV_per_atom": 49, "magnetic_order": "none"}, "notes_on_the_results": {"notes": ["By Löwdin's projections, Cl1's p orbital along the axis of Vzz holds 1.56 electrons, and the two across it 1.91 each on average; Cl2's p orbital along the axis of Vzz holds 1.57 electrons, and the two across it 1.91 each on average. These counts move charge from anions to cations, so they compare only between sites with like neighbours, and to about 0.03 electron. In our tests such counts followed large changes of a gradient, but not always those of about 10%.", "The remaining notes are on the crystal's structure and ground state.", "Its volume ends 6% smaller than in the measured structure from which it began. The calculation leaves out thermal and zero-point expansion."]}, "run_times": {"this_property": ["r²SCAN+rVV10 single point with electric field gradients (32 atoms, 120 k-points): 11 s on 16 vCPUs (AMD EPYC).", "r²SCAN+rVV10 single point (32 atoms, 120 k-points): 18 s on 16 vCPUs (AMD EPYC).", "Together these used 7.7 vCPU-minutes."]}}